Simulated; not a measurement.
{"film": "amorphous In–Ga oxide (In:Ga = 1:5)", "defect": "none", "method": "Plane-wave PAW DFT in VASP 6.6.1, with the potentials In_d, Ga_d_GW, Zn, O and H, at 450 eV, in a periodic amorphous cell of about 72 metal atoms, made self-consistent at the one k-point (¼, ¼, ¼). Each run begins with a rough one in PBEsol, which in a charged cell gives a BRMIX warning, as it starts from neutral atoms. Every run is a single point at a structure that r²SCAN relaxed in our DFT code, in a cell that a learned potential had quenched. The O K edge is the absorption of X-rays by one O's 1s electron, in the dipole approximation, as the mean of three polarisations. The cell is made self-consistent, without spin, with a whole 1s electron or half of one taken from that O and from the cell, in the meta-GGA r²SCAN or LAK. With that density held, the empty levels are found at four special k-points. A line's energy is its level, plus the cost in total energy of the whole hole in the same functional, plus one constant for each method, which puts crystalline ZnO's highest peak at 537.6 eV, the median of seven published spectra, which span 1.1 eV. Lines are Gaussians, 1 eV wide at half height, and there are no vibrations or excitations of a second electron. Everything is for 528 to 548 eV. The edge is where the cross-section first reaches 0.25 Mb, the mean energy is weighted by it, and a peak is a maximum that stands out by 3% of the highest. An initial-state shift is the depth of r²SCAN's 1s level with no hole, less the mean in the perfect cell. The O were drawn at random. In, Ga and Zn count as bonded to O within 2.65, 2.35 and 2.5 Å, and to H within 2.45, 2.2 and 2.25, and H to O within 1.3.", "film's_making": "The film is modelled by 8 cubic, periodic and stoichiometric cells of 180 atoms, with no surface and no hydrogen of their own. A learned potential cooled each from a melt, at 10 K/ps from 1,900 to 700 K, at no pressure. r²SCAN relaxed the cells to zero pressure, though a cube keeps a shear stress of about 1 GPa, and aged them: it put a vacancy (neutral, and +2) or a proton at each O, or a hydride beside each metal atom, relaxed, undid that and relaxed again, and kept any form that was over 0.04 eV lower with no O–O or metal–metal bond. A wider search can still find lower ones. A sputtered or ALD film isn't made so, and its structure may differ.", "known_errors": "At three sites in r²SCAN with a whole hole, a 3×3×3 mesh in place of the four k-points changed the cross-section by 1% on average, and moved the edge and peaks by at most 0.1 eV, though a faint peak can come or go. No larger cell was tried, and no second code has repeated a spectrum.", "lab_check": "Six measured peaks of crystalline β-Ga₂O₃, In₂O₃ and Mg(OH)₂ were compared with our nearest ones. On the scale that we had fixed beforehand, from the highest peaks of ZnO and MgO, r²SCAN's with a whole hole were 1.0 eV off on average, or 30% of the peaks' spacing, which misses our bar of 15%. That matched different peaks of MgO, so after seeing the spectra we set the scale here on ZnO alone. On it the miss is 0.5 eV (15%) with a whole hole in either functional, which is no fresh test. Half a hole does as well on the oxides, but gives no separate first peak in the hydroxide. The heights weren't checked, and we found no measured spectrum of a film like these or of a defect.", "series": "O K edges: perfect cells of amorphous In–Ga oxide (In:Ga = 1:5)", "cell": {"name": "cell 4", "atoms": "In12 Ga60 O108", "side_Å": 13.06, "film's_density_g/cm³": 5.5}, "atoms": [{"O": "atom 162", "neighbours_(and_how_many_O_each_metal_has)": "Ga at 1.89 Å (4 O), Ga at 1.92 Å (4 O), Ga at 1.94 Å (4 O)", "initial-state_shift_in_r²SCAN_eV": 1.01, "cross-section_in_Mb_at_every_0.5_eV_from_528_eV": {"r²SCAN, whole hole": "0.00 0.00 0.00 0.00 0.00 0.00 0.00 0.00 0.00 0.03 0.13 0.47 1.09 1.43 1.35 1.14 1.01 0.98 0.93 0.80 0.72 0.81 0.84 0.75 0.65 0.58 0.52 0.43 0.38 0.33 0.28 0.28 0.30 0.30 0.28 0.30 0.35 0.40 0.43 0.39 0.38"}, "peaks_in_eV_(and_Mb)": {"r²SCAN, whole hole": "534.6 (1.44), 538.8 (0.85), 546.9 (0.43)", "r²SCAN, half a hole": "536.1 (1.22), 539.0 (1.09)", "LAK, whole hole": "534.5 (1.36), 538.8 (0.81), 546.9 (0.43)"}, "edge_eV": {"r²SCAN, whole hole": 533.24, "r²SCAN, half a hole": 533.25, "LAK, whole hole": 533.19}, "mean_energy_eV": {"r²SCAN, whole hole": 538.74, "r²SCAN, half a hole": 539.17, "LAK, whole hole": 538.72}}, {"O": "atom 136", "neighbours_(and_how_many_O_each_metal_has)": "Ga at 1.83 Å (4 O), Ga at 1.84 Å (5 O), Ga at 2.02 Å (5 O)", "initial-state_shift_in_r²SCAN_eV": -0.12, "cross-section_in_Mb_at_every_0.5_eV_from_528_eV": {"r²SCAN, whole hole": "0.00 0.00 0.00 0.00 0.00 0.00 0.01 0.06 0.16 0.35 0.59 0.79 0.89 0.74 0.56 0.53 0.66 0.78 0.79 0.84 0.93 0.95 0.96 0.96 0.89 0.83 0.71 0.56 0.48 0.42 0.36 0.34 0.36 0.39 0.40 0.37 0.34 0.34 0.33 0.30 0.32"}, "peaks_in_eV_(and_Mb)": {"r²SCAN, whole hole": "533.9 (0.89), 539.3 (0.97), 544.8 (0.40)", "r²SCAN, half a hole": "534.0 (0.92), 540.3 (1.20), 544.5 (0.51)", "LAK, whole hole": "533.8 (0.83), 539.1 (0.90), 544.7 (0.39)"}, "edge_eV": {"r²SCAN, whole hole": 532.26, "r²SCAN, half a hole": 532.4, "LAK, whole hole": 532.17}, "mean_energy_eV": {"r²SCAN, whole hole": 538.99, "r²SCAN, half a hole": 539.5, "LAK, whole hole": 538.97}}, {"O": "atom 78", "neighbours_(and_how_many_O_each_metal_has)": "Ga at 1.83 Å (4 O), Ga at 1.89 Å (5 O), In at 2.14 Å (5 O)", "initial-state_shift_in_r²SCAN_eV": -0.08, "cross-section_in_Mb_at_every_0.5_eV_from_528_eV": {"r²SCAN, whole hole": "0.00 0.00 0.00 0.00 0.00 0.00 0.01 0.05 0.14 0.35 0.66 0.89 0.99 0.90 0.75 0.83 0.94 0.89 0.81 0.75 0.67 0.56 0.53 0.56 0.60 0.60 0.59 0.56 0.51 0.52 0.53 0.48 0.43 0.44 0.44 0.43 0.42 0.37 0.35 0.35 0.35"}, "peaks_in_eV_(and_Mb)": {"r²SCAN, whole hole": "534.0 (0.99), 536.1 (0.94), 540.3 (0.60), 542.8 (0.53)", "r²SCAN, half a hole": "537.3 (1.02), 540.1 (0.73), 542.7 (0.74)", "LAK, whole hole": "534.0 (0.95), 536.0 (0.93), 540.1 (0.58)"}, "edge_eV": {"r²SCAN, whole hole": 532.31, "r²SCAN, half a hole": 532.22, "LAK, whole hole": 532.26}, "mean_energy_eV": {"r²SCAN, whole hole": 538.95, "r²SCAN, half a hole": 539.35, "LAK, whole hole": 538.92}}, {"O": "atom 153", "neighbours_(and_how_many_O_each_metal_has)": "Ga at 1.86 Å (5 O), Ga at 1.89 Å (5 O), In at 2.11 Å (6 O)", "initial-state_shift_in_r²SCAN_eV": -0.46, "cross-section_in_Mb_at_every_0.5_eV_from_528_eV": {"r²SCAN, whole hole": "0.00 0.00 0.00 0.00 0.00 0.00 0.02 0.06 0.16 0.33 0.57 0.80 1.02 1.20 1.02 0.61 0.43 0.42 0.42 0.42 0.45 0.53 0.64 0.75 0.88 0.97 0.93 0.86 0.80 0.65 0.53 0.48 0.45 0.44 0.40 0.36 0.34 0.36 0.38 0.37 0.33"}, "peaks_in_eV_(and_Mb)": {"r²SCAN, whole hole": "534.5 (1.21), 540.6 (0.98), 547.1 (0.38)", "r²SCAN, half a hole": "534.8 (1.18), 540.5 (1.03), 541.7 (1.02)", "LAK, whole hole": "534.5 (1.16), 540.6 (0.93)"}, "edge_eV": {"r²SCAN, whole hole": 532.3, "r²SCAN, half a hole": 532.29, "LAK, whole hole": 532.27}, "mean_energy_eV": {"r²SCAN, whole hole": 539.26, "r²SCAN, half a hole": 539.6, "LAK, whole hole": 539.26}}, {"O": "atom 119", "neighbours_(and_how_many_O_each_metal_has)": "Ga at 1.81 Å (4 O), Ga at 1.82 Å (4 O), In at 2.13 Å (6 O)", "initial-state_shift_in_r²SCAN_eV": -0.24, "cross-section_in_Mb_at_every_0.5_eV_from_528_eV": {"r²SCAN, whole hole": "0.00 0.00 0.00 0.00 0.00 0.00 0.01 0.03 0.08 0.15 0.29 0.49 0.73 0.93 0.99 0.90 0.80 0.81 0.92 0.97 0.98 1.01 1.01 0.96 0.84 0.65 0.47 0.39 0.35 0.32 0.33 0.34 0.32 0.32 0.34 0.35 0.35 0.33 0.32 0.33 0.33"}, "peaks_in_eV_(and_Mb)": {"r²SCAN, whole hole": "534.9 (0.99), 538.8 (1.01), 545.6 (0.36)", "r²SCAN, half a hole": "534.9 (0.83), 539.5 (1.33)", "LAK, whole hole": "535.1 (0.99), 538.9 (0.98), 545.7 (0.35)"}, "edge_eV": {"r²SCAN, whole hole": 532.87, "r²SCAN, half a hole": 533.06, "LAK, whole hole": 532.87}, "mean_energy_eV": {"r²SCAN, whole hole": 538.91, "r²SCAN, half a hole": 539.42, "LAK, whole hole": 538.9}}, {"O": "atom 96", "neighbours_(and_how_many_O_each_metal_has)": "Ga at 1.88 Å (5 O), Ga at 1.96 Å (5 O), In at 2.19 Å (6 O), In at 2.33 Å (6 O)", "initial-state_shift_in_r²SCAN_eV": 0.2, "cross-section_in_Mb_at_every_0.5_eV_from_528_eV": {"r²SCAN, whole hole": "0.00 0.00 0.00 0.00 0.00 0.00 0.00 0.02 0.06 0.17 0.40 0.94 1.54 1.44 0.90 0.58 0.56 0.63 0.68 0.62 0.56 0.63 0.72 0.72 0.69 0.67 0.69 0.69 0.64 0.59 0.57 0.54 0.49 0.45 0.41 0.34 0.29 0.27 0.27 0.28 0.28"}, "peaks_in_eV_(and_Mb)": {"r²SCAN, whole hole": "534.2 (1.60), 537.0 (0.68), 539.3 (0.73)", "r²SCAN, half a hole": "534.4 (1.39), 537.1 (0.76), 539.2 (0.85), 541.2 (0.87)", "LAK, whole hole": "534.1 (1.56), 536.9 (0.66), 541.2 (0.68)"}, "edge_eV": {"r²SCAN, whole hole": 532.72, "r²SCAN, half a hole": 532.76, "LAK, whole hole": 532.71}, "mean_energy_eV": {"r²SCAN, whole hole": 538.89, "r²SCAN, half a hole": 539.25, "LAK, whole hole": 538.89}}, {"O": "atom 173", "neighbours_(and_how_many_O_each_metal_has)": "Ga at 1.88 Å (5 O), Ga at 1.88 Å (5 O), Ga at 1.97 Å (5 O)", "initial-state_shift_in_r²SCAN_eV": -0.23, "cross-section_in_Mb_at_every_0.5_eV_from_528_eV": {"r²SCAN, whole hole": "0.00 0.00 0.00 0.00 0.00 0.00 0.01 0.03 0.09 0.22 0.41 0.61 0.85 1.15 1.36 1.20 0.94 0.80 0.63 0.48 0.49 0.62 0.74 0.82 0.83 0.76 0.61 0.47 0.40 0.37 0.39 0.43 0.44 0.42 0.40 0.41 0.41 0.41 0.42 0.42 0.41"}, "peaks_in_eV_(and_Mb)": {"r²SCAN, whole hole": "535.0 (1.36), 539.9 (0.83)", "r²SCAN, half a hole": "535.5 (1.37), 539.8 (1.00), 543.7 (0.53)", "LAK, whole hole": "535.0 (1.34), 539.9 (0.81)"}, "edge_eV": {"r²SCAN, whole hole": 532.58, "r²SCAN, half a hole": 532.73, "LAK, whole hole": 532.44}, "mean_energy_eV": {"r²SCAN, whole hole": 539.01, "r²SCAN, half a hole": 539.44, "LAK, whole hole": 538.99}}, {"O": "atom 118", "neighbours_(and_how_many_O_each_metal_has)": "Ga at 1.85 Å (4 O), Ga at 1.89 Å (4 O), Ga at 1.89 Å (4 O)", "initial-state_shift_in_r²SCAN_eV": 0.28, "cross-section_in_Mb_at_every_0.5_eV_from_528_eV": {"r²SCAN, whole hole": "0.00 0.00 0.00 0.00 0.00 0.00 0.00 0.01 0.03 0.10 0.23 0.51 1.06 1.48 1.41 1.22 0.95 0.75 0.63 0.56 0.53 0.52 0.54 0.67 0.84 0.85 0.74 0.64 0.48 0.36 0.29 0.27 0.27 0.30 0.35 0.41 0.45 0.42 0.38 0.36 0.38"}, "peaks_in_eV_(and_Mb)": {"r²SCAN, whole hole": "534.6 (1.50), 540.2 (0.87), 546.0 (0.45)", "r²SCAN, half a hole": "535.7 (1.48), 540.6 (1.07), 545.7 (0.49)", "LAK, whole hole": "534.6 (1.44), 540.2 (0.83), 545.9 (0.43)"}, "edge_eV": {"r²SCAN, whole hole": 533.06, "r²SCAN, half a hole": 533.25, "LAK, whole hole": 532.97}, "mean_energy_eV": {"r²SCAN, whole hole": 538.89, "r²SCAN, half a hole": 539.33, "LAK, whole hole": 538.84}}], "mean_spectrum_of_those_atoms": {"cross-section_in_Mb_at_every_0.5_eV_from_528_eV": {"r²SCAN, whole hole": "0.00 0.00 0.00 0.00 0.00 0.00 0.01 0.03 0.09 0.21 0.41 0.69 1.02 1.16 1.04 0.88 0.79 0.76 0.72 0.68 0.67 0.70 0.75 0.78 0.78 0.74 0.66 0.57 0.50 0.44 0.41 0.39 0.38 0.38 0.38 0.37 0.37 0.36 0.36 0.35 0.35", "r²SCAN, half a hole": "0.00 0.00 0.00 0.00 0.00 0.01 0.02 0.05 0.11 0.20 0.35 0.56 0.80 0.95 1.01 0.99 0.95 0.89 0.83 0.79 0.77 0.81 0.89 0.94 0.96 0.94 0.85 0.76 0.67 0.60 0.56 0.52 0.50 0.49 0.47 0.45 0.43 0.43 0.42 0.41 0.42", "LAK, whole hole": "0.00 0.00 0.00 0.00 0.00 0.00 0.01 0.04 0.10 0.23 0.42 0.69 1.00 1.11 1.01 0.87 0.78 0.74 0.70 0.64 0.63 0.66 0.71 0.74 0.74 0.71 0.63 0.56 0.49 0.44 0.41 0.39 0.38 0.38 0.37 0.36 0.36 0.36 0.35 0.35 0.34"}, "peaks_in_eV_(and_Mb)": {"r²SCAN, whole hole": "534.4 (1.16), 539.8 (0.78)", "r²SCAN, half a hole": "535.1 (1.01), 540.0 (0.96)", "LAK, whole hole": "534.4 (1.11), 539.9 (0.74)"}, "edge_eV": {"r²SCAN, whole hole": 532.61, "r²SCAN, half a hole": 532.68, "LAK, whole hole": 532.55}, "mean_energy_eV": {"r²SCAN, whole hole": 538.96, "r²SCAN, half a hole": 539.38, "LAK, whole hole": 538.94}}, "run_times": ["r²SCAN ground state, with core levels and field gradients, in VASP (180 atoms): 686 s on 16 vCPUs (Intel Xeon).", "r²SCAN single point with a core hole, and its absorption at that density, in VASP, 8 runs (180 atoms): 1,505 to 3,232 s each on 16 vCPUs (AMD EPYC, Intel Xeon).", "r²SCAN single point with half a core hole, and its absorption at that density, in VASP, 8 runs (180 atoms): 1,479 to 3,750 s each on 16 vCPUs (AMD EPYC, Intel Xeon).", "LAK single point with a core hole, and its absorption at that density, in VASP, 8 runs (180 atoms): 1,638 to 3,487 s each on 16 vCPUs (AMD EPYC, Intel Xeon).", "LAK ground state, with core levels and field gradients, in VASP (180 atoms): 755 s on 16 vCPUs (Intel Xeon)."]}